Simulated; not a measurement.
{"title": "Ligand's decomposition on a metal, on bare Al(111): first OMe is adsorbed alone; and in this step it breaks at its O–C bond", "sort": "ligand's decomposition on a metal", "process": "Steps of this sort occur in chemical vapour and atomic layer deposition. These molecules and this surface are one of many combinations that were calculated for comparison, and need not be a working process.", "equation": "OMe* → O* + CH₃*", "notation": "A star marks what is bound to the surface.", "surface": "bare Al(111), carrying the product of MeOH → OMe* + H", "molecules": ["MeOH, methanol"], "series": [{"series": "on several surfaces: first OMe is adsorbed alone; and in this step it breaks at its O–C bond", "what_changes": "the surface", "here": "bare Al(111)"}], "method": {"slab": "The slab was cut from the bulk crystal, with 4 atomic layers. The lowest 2 are held at the bulk's places. The cell has r²SCAN+rVV10's own lattice constants. For this record DFT relaxed all but the 32 held atoms of the slab's 69 (Al₆₄CH₃O), in a periodic cell of 11.28 by 11.28 Å at 120° (1.10 nm²) that is 22.5 Å high.", "dft": "Plane-wave PAW DFT in our DFT code, with a cutoff of 540 eV (around which the plane waves fade out), a 3×3 mesh of k-points centred on Γ, Gaussian smearing of 0.2 eV and a dipole correction. Structures were converged on r²SCAN+rVV10's own forces, to 0.03 eV/Å unless a doubt says otherwise, by our optimiser, in which a learned potential only chooses the next point. Each energy is then a single point with a search for lower electronic states, magnetic ones included. The values in rev-vdW-DF2 and RPBE are such single points on r²SCAN+rVV10's structures, and not those methods' own minima or saddles. RPBE has no dispersion term, so can put a state that dispersion binds, as it does a large adsorbed molecule, far too high.", "search": "Paths were searched with the potential PET-MAD (PET-MAD-S 1.6, learned from r²SCAN without spin), with D3(BJ) added. From 3 choices of reacting atoms it relaxed 198 poses with the bonds half made, tried to climb from 12 of them to saddles, and drove the bonds from 20 other starts, and found 29 paths, repeats included. A second learned potential made 120 further searches for saddles. 5 of the lowest paths were then tried in DFT. The record gives one that runs downhill from the gas if there is one, and otherwise the lowest, preferring those without side reactions. Each saddle has a negative curvature in DFT, and was followed down on both sides. A lower path, or another reaction altogether, may exist.", "zero_point_terms": "They are harmonic, from the vibrations of 8 atoms at and around the reacting bonds, with all the others held. Each is for r²SCAN+rVV10's own states, and needn't suit a method whose value is between others.", "warnings": "The optimiser's points go through the program's interface for dynamics, which can warn of a trajectory's energy whenever the search jumps to an unrelated structure. A real change of electronic state at a given structure shows against its single point, and is then listed as a doubt."}, "known_errors": ["This sort of step hasn't been checked against measurements. Where 17 of our saddles' energies from the gas were set against experiments, mostly for small molecules on silicon and metals, r²SCAN+rVV10 was off by 0.38 eV on average (70% of their mean size), and too low in 16. On the same structures the error was 0.30 eV (55%) in rev-vdW-DF2, 0.28 eV (51%) in RPBE.", "In 97 random steps of this kind, searched with one potential, a second search with twice the tries found a path more than 0.1 eV lower, or one with no barrier, in 16, where barriers averaged 0.9 eV. Three slower ones hadn't ended, and neither search can find a mechanism that wasn't among its routes.", "On our structures, mostly of non-metals, VASP's single points repeated 133 of r²SCAN+rVV10's barriers to 0.008 eV on average (1% of their mean size), and 159 reaction energies to 0.012 eV (1%). A finer k-mesh moved such values by under 0.01 eV on average (under 1%), and by 0.17 eV at most.", "Energies are electronic ones, extrapolated to no smearing, with no zero-point, thermal or entropy terms and no spin–orbit coupling. They hold for this slab and coverage, and the slab's size wasn't varied for this case."], "doubts": ["Some of these results are doubtful; see the notes after them."], "reacting_bonds": {"site_and_mechanism": "with the ligand's C brought to an Al atom bonded to several Al and one O", "bonds_to_break": ["O66–C65"], "pairs_that_the_search_drew_together": ["C65–Al51"], "bonds_free_to_break_or_stay": ["O66–Al50", "O66–Al51", "O66–Al55"]}, "outcome": "One saddle was found on the path.", "values": [{"quantity": "barrier, for a later part of the step", "definition": "The energy of the saddle less that of the path's start.", "eV": null, "withheld_because": ["What the step parts has already parted in the path's start, and lies closer again at the saddle. So the path doesn't climb from the step's reactant, and that saddle may be a later rearrangement's."]}, {"quantity": "reverse barrier, for a part of the step", "definition": "The energy of the saddle less that of the path's end.", "eV": null, "withheld_because": ["What the step parts has already parted in the path's start, and lies closer again at the saddle. So the path doesn't climb from the step's reactant, and that saddle may be a later rearrangement's."]}, {"quantity": "reaction energy", "definition": "The energy of the path's end less that of the surface before the step. It's negative where the step releases energy. The product is the minimum in which this path ends, and may not be the lowest.", "eV": {"r²SCAN+rVV10": -1.76, "rev-vdW-DF2": -1.76, "RPBE": -1.78}, "agreement": "The slab's 2 methods with dispersion agree on the sign, and span 0.00 eV, or 0% of r²SCAN+rVV10's value. RPBE, without dispersion, has the same sign as r²SCAN+rVV10.", "zero_point_term_to_add_eV": {"r²SCAN+rVV10": -0.09}}], "notes": ["A separate search over sites and conformers found no product of this equation alone that lies more than 0.05 eV below this path's.", "No rate is given, since the barrier or the vibrations that were calculated don't support one."], "states": {"about": "All of these are r²SCAN+rVV10's, unless a key names another method. An atom's number is its place in the cell, and a bonded neighbour is any atom within about 1.3 times the sum of the covalent radii, which at a saddle can be a mere contact. Energies count from the surface before the step, with any arriving gas far away. An imaginary wavenumber is from DFT's curvature along a direction that the optimiser's model gave, so its size is a lower limit. Stiff vibrations are the harmonic ones above 1300 cm⁻¹, of the atoms around the reacting bonds alone. Bader's charges are left out where their basins were doubtful, and on a slab with covalent bonds between like atoms, where their signs can mislead. Löwdin's are on another scale, and are too positive by the electrons that their orbitals miss, as their mean shows. The dipole is the whole cell's, and is positive where its positive end is on top.", "in_order": [{"state": "the surface before the step", "is": "a minimum", "energy_eV": 0.0, "lengths_Å": {"O66–C65": 1.46, "C65–Al51": 3.05, "O66–Al50": 2.02, "O66–Al51": 2.02, "O66–Al55": 2.02}, "stiff_vibrations_per_cm": [1444, 1480, 1481, 3022, 3115, 3116], "bonded_neighbours_Å": {"Al50": "O66 2.02, 9 Al at 2.75 to 2.98", "Al51": "O66 2.02, 9 Al at 2.75 to 2.98", "Al55": "O66 2.02, 9 Al at 2.75 to 2.98", "C65": "H68 1.09, H69 1.09, H67 1.09, O66 1.46", "O66": "C65 1.46, Al55 2.02, Al50 2.02, Al51 2.02"}, "loewdin_charges_e": {"Al50": 0.24, "Al51": 0.24, "Al55": 0.24, "C65": -0.23, "O66": -0.55, "mean of all atoms": 0.05}, "work_function_eV": 3.62, "dipole_e_Å": 0.33}, {"state": "the path's start", "is": "a minimum", "energy_eV": -1.59, "lengths_Å": {"O66–C65": 3.56, "C65–Al51": 3.67, "O66–Al50": 1.84, "O66–Al51": 1.84, "O66–Al55": 1.84}, "stiff_vibrations_per_cm": [1434, 1435, 3001, 3080, 3086], "bonded_neighbours_Å": {"Al50": "O66 1.84, 9 Al at 2.78 to 2.90", "Al51": "O66 1.84, 9 Al at 2.78 to 2.93", "Al55": "O66 1.84, 9 Al at 2.78 to 2.93", "C65": "H67 1.09, H68 1.09, H69 1.09, Al56 2.01", "O66": "Al50 1.84, Al51 1.84, Al55 1.84"}, "loewdin_charges_e": {"Al50": 0.41, "Al51": 0.4, "Al55": 0.4, "C65": -0.78, "O66": -0.8, "mean of all atoms": 0.05}, "work_function_eV": 4.19, "dipole_e_Å": -0.04, "other_bonds_since_the_reactants": "Al56–C65 formed"}, {"state": "the saddle", "is": "a saddle", "energy_eV": -1.1, "lengths_Å": {"O66–C65": 2.8, "C65–Al51": 2.16, "O66–Al50": 1.81, "O66–Al51": 1.84, "O66–Al55": 1.84}, "imaginary_wavenumber_per_cm": 199, "stiff_vibrations_per_cm": [1397, 1431, 2937, 3027, 3094], "bonded_neighbours_Å": {"Al50": "O66 1.81, 9 Al at 2.73 to 3.02", "Al51": "O66 1.84, C65 2.16, 8 Al at 2.70 to 3.07", "Al55": "O66 1.84, 9 Al at 2.76 to 2.94", "C65": "H69 1.09, H68 1.10, H67 1.10, Al51 2.16, Al56 2.42", "O66": "Al50 1.81, Al55 1.84, Al51 1.84"}, "loewdin_charges_e": {"Al50": 0.41, "Al51": 0.57, "Al55": 0.39, "C65": -0.79, "O66": -0.81, "mean of all atoms": 0.05}, "work_function_eV": 3.92, "dipole_e_Å": 0.13, "other_bonds_since_the_reactants": "Al56–C65 formed"}, {"state": "the path's end", "is": "a minimum", "energy_eV": -1.76, "lengths_Å": {"O66–C65": 3.06, "C65–Al51": 1.97, "O66–Al50": 1.83, "O66–Al51": 1.83, "O66–Al55": 1.83}, "stiff_vibrations_per_cm": [1433, 1439, 3004, 3078, 3099], "bonded_neighbours_Å": {"Al50": "O66 1.83, 9 Al at 2.79 to 3.15", "Al51": "O66 1.83, C65 1.97, Al52 2.86, Al63 2.87, Al56 3.05, Al62 3.05, Al50 3.15, Al55 3.15", "Al55": "O66 1.83, 9 Al at 2.79 to 3.15", "C65": "H69 1.09, H68 1.09, H67 1.09, Al51 1.97", "O66": "Al50 1.83, Al55 1.83, Al51 1.83"}, "loewdin_charges_e": {"Al50": 0.41, "Al51": 0.73, "Al55": 0.41, "C65": -0.82, "O66": -0.81, "mean of all atoms": 0.05}, "work_function_eV": 4.2, "dipole_e_Å": -0.05, "other_bonds_since_the_reactants": "Al34–Al51, Al35–Al51 and Al39–Al51 parted"}]}, "structures": {"about": "Positions in Å of the reacting groups and the atoms that hold them, with the vacuum along +z. The slab is periodic in its plane, so two bonded atoms may be printed a cell apart. The minima and saddles are r²SCAN+rVV10's.", "the path's start": "Al50 4.23 -0.86 12.92; Al51 2.77 1.64 12.90; Al55 5.69 1.64 12.91; Al56 4.23 4.14 13.35; C65 4.23 3.95 15.35; O66 4.23 0.82 13.67; H67 4.18 2.91 15.65; H68 5.15 4.38 15.78; H69 3.38 4.48 15.79", "the saddle": "Al50 4.22 -0.88 12.88; Al51 2.83 1.78 13.26; Al55 5.74 1.59 12.89; Al56 4.21 4.08 12.97; C65 3.30 3.03 14.96; O66 4.31 0.75 13.67; H67 2.83 2.19 15.50; H68 4.32 3.06 15.36; H69 2.76 3.92 15.27", "the path's end": "Al50 4.19 -0.83 12.90; Al51 2.67 1.72 13.97; Al55 5.64 1.67 12.90; Al56 4.21 4.10 12.87; C65 2.41 1.87 15.92; O66 4.24 0.81 13.70; H67 2.26 0.88 16.36; H68 3.31 2.30 16.38; H69 1.56 2.50 16.19"}, "notes_on_the_results": {"doubts": ["At the path's start C65–O66 parted already. No saddle was located for that, and one may lie higher.", "A rough scan along part of the path rose 1.93 eV above every state that is given. Scans can overshoot, but a higher saddle may have been missed.", "The barrier counts from the path's start, in which a bond has already changed, and which lies 1.59 eV below the surface from which the reaction energy counts."]}, "run_times": ["search for the lowest product with the learned potential PET-MAD and D3(BJ), 2 runs (69 to 70 atoms): 349 to 419 s each on 16 vCPUs (AMD EPYC, Intel Xeon).", "first guesses at the step's saddles with the learned potential PET-MAD and D3(BJ), 2 runs (69 to 70 atoms): 273 to 414 s each on 16 vCPUs (AMD EPYC, Intel Xeon).", "relaxations with a learned potential, and not DFT, 2 runs (69 atoms): 11 to 17 s each on one shared H100.", "checks of the proposed structures with the learned potential PET-MAD and D3(BJ), 3 runs (69 to 70 atoms): 17 to 44 s each on 8 vCPUs (AMD EPYC).", "r²SCAN+rVV10 relaxation in our DFT code, with the learned potential PET-MAD choosing the steps, 9 runs (64 to 69 atoms): 40 to 141 s each on 16 vCPUs (AMD EPYC, Intel Xeon).", "r²SCAN+rVV10 single point in our DFT code, with a search for lower electronic states, 12 runs (64 to 69 atoms): 89 to 407 s each on 16 vCPUs (AMD EPYC, AMD EPYC 9755, Intel Xeon, Intel Xeon 6975P-C).", "r²SCAN+rVV10 relaxation of a molecule in our DFT code, with the learned potential PET-MAD choosing the steps (6 atoms): 16 s on 8 vCPUs (AMD EPYC).", "r²SCAN+rVV10 single point of a molecule in our DFT code, with a search for lower electronic states (6 atoms): 18 s on 8 vCPUs (AMD EPYC).", "search for the step's paths with the learned potential PET-MAD and D3(BJ) (69 atoms): 1,849 s on 16 vCPUs (Intel Xeon).", "searches for saddles and their ends with a learned potential, and not DFT, 3 runs (69 atoms): 7 to 280 s each on one shared H100.", "turning groups about their bonds, with no energies: 2 s on 4 vCPUs (AMD EPYC).", "r²SCAN+rVV10 search for saddles and their ends in our DFT code, with the learned potential PET-MAD choosing the steps (69 atoms): 2,058 s on 16 vCPUs (Intel Xeon).", "rev-vdW-DF2 single point in our DFT code, with a search for lower electronic states (69 atoms): 73 s on 16 vCPUs (AMD EPYC).", "RPBE single point in our DFT code, with a search for lower electronic states (69 atoms): 103 s on 16 vCPUs (Intel Xeon).", "rev-vdW-DF2 single points on 3 structures in our DFT code, with a search for lower electronic states (69 atoms): 609 s on 16 vCPUs (Intel Xeon).", "RPBE single points on 3 structures in our DFT code, with a search for lower electronic states (69 atoms): 215 s on 16 vCPUs (AMD EPYC).", "r²SCAN+rVV10 force constants by finite differences in our DFT code, 4 runs (69 atoms): 427 to 1,027 s each on 16 vCPUs (AMD EPYC, Intel Xeon)."]}